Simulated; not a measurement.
{"material": "Hf0.5Zr0.5O2 with Ga on 6.25% of the cation sites and compensating vacancies on 1.56% of the O sites, as a (001) film at 0% biaxial strain", "wanted": "its permittivity, stiffness and piezoelectric constants", "series": ["Hf0.5Zr0.5O2 with 2 X on cation sites and 1 anion vacancy, in a cell of 32 formula units, as a (001) film at 0% strain: the element X changes", "Fluorite oxides with 2 Ga on cation sites and 1 anion vacancy, in a cell of 32 formula units, as a (001) film at 0% strain: the host changes", "Hf0.5Zr0.5O2 with 2n Ga on cation sites and n anion vacancies, in a cell of 32 formula units, as a (001) film at 0% strain: the number n changes", "Hf0.5Zr0.5O2 with 2 Ga on cation sites and 1 anion vacancy, in a cell of 32 formula units, as a (001) film: the strain changes"], "method": "Plane-wave PAW DFT in our DFT code, at 0 K, in a neutral periodic cell of 32 formula units, Hf15Zr15Ga2O63, with a smooth cutoff centred at 570 eV (510 in HSE06). Structures were searched with the learned potential PET-MAD, and relaxed on the forces of r²SCAN+rVV10. The cations are in one fixed quasi-random arrangement. Vacancies and guest anions are on the lowest sites that a search of each stress-free phase found. The search for the tetragonal phase leans against forms in which Hf and Zr lose their eighth bond, so such a form can lie lower. The film is a bulk cell with no surfaces, whose plane is held at this strain from the same composition's stress-free polar phase (positive is tensile). It can stretch and shear out of that plane. The other phases are clamped to that plane, each in the lowest of the orientations that fit it best. One that wasn't found may last in an orientation that fits less well. Values in r²SCAN, PBEsol and LDA are each relaxed again in that functional, on its own lattice. Gaps are between the last filled and the first empty level on four k-points that include Γ, after a search for lower electronic states, and HSE06's are on the r²SCAN+rVV10 structures. Optical permittivities and Born charges are by perturbation theory, on k-points that our DFT code refines. The ions' harmonic response, the stiffness and the Berry phases are by finite differences on the k-point (¼, ¼, ¼).", "definitions": "Permittivities are relative and at fixed strain, stiffnesses are at fixed field, and piezoelectric constants are the proper ones. All are those of one domain, with no part from moving walls, hopping defects or a change of phase. Axes 1, 2 and 3 are x, y and z, which lie along or near each cell's a, b and c. In the polar phase a is the long axis, and c points along the polarisation as counted from the fluorite structure. The tetragonal phase has a cell like the fluorite's, and its fourfold axis is that of its largest shift, which is usually a. d33f is along the normal of the film, with the plane across it clamped. A mean is a third of the trace. Stiffnesses are the slopes of the stress in the strained state, and C13 is that of σ3. The effective polar frequency is that at which one vibration with all the Born charges' strength would give the ions' part of the permittivity. The shifts are means along axis 3, for a field or a strain along it, and linearity is tested only there. Coordinations are Hoppe's effective ones.", "known_errors": ["Mean errors of r²SCAN+rVV10 against measurements at room temperature, with marks that were set beforehand: monoclinic and polar fluorites' static permittivity, 17% on 4 values (mark 25%); bulk yttria-stabilised zirconia's static permittivity, 21% on 4 values (mark 20%) and 44% on 1 change with doping, which misses; doped tetragonal and cubic films' static permittivity, 41% on 6 values (mark 25%), which misses; yttria-stabilised zirconia's optical permittivity, 9% on 1 value (mark 10%).", "For HfO2 and its alloys alone, the sizes were off by these amounts: static permittivity −31 to +145% (8 values).", "For ZrO2 and its alloys alone, the sizes were off by these amounts: static permittivity −11 to +27% (6 values); optical permittivity +9% (1 value).", "Laboratories differ by up to about half on these permittivities. Stiffnesses, piezoelectric constants, strained films and uncompensated vacancies weren't checked against measurements.", "Against denser k-meshes, in one or two doped cells, the semilocal permittivities, stiffnesses and e33 moved by 0.2% at most, and the shears' e by under 2%, but the one k-point splits tetragonal HfO2's two equal principal values by up to 6%.", "In 16 polar cells VASP, along our DFT code's patterns of shifts, differed on average by 2.9% in the ions' part of ε33, 3.7% in e33 and 0.6% in C33.", "In 3 doped hafnias, the standard deviation between two or three quasi-random arrangements was 0 to 2% in the monoclinic phase's mean static permittivity, 1 to 5% in the polar one's, 18 to 39% in the tetragonal one's and 7 to 43% in e33.", "In 5 doped zirconias, the standard deviation between two or three quasi-random arrangements was 0 to 1% in the monoclinic phase's mean static permittivity, 1 to 10% in the polar one's, 2 to 7% in the tetragonal one's and 3 to 32% in e33."], "doubts": ["Some of these results are doubtful; see the notes after them."], "phases": {"polar orthorhombic (Pca2₁)": {"mean_static_permittivity": {"r²SCAN+rVV10": 24.5, "r²SCAN": 25.2, "PBEsol": 25.7, "LDA": 24.7}, "static_permittivity_normal_to_the_film": {"r²SCAN+rVV10": 28.0, "r²SCAN": 28.7, "PBEsol": 28.9, "LDA": 28.1}, "static_permittivity_11_22_33": {"r²SCAN+rVV10": [20.2, 25.2, 28.0], "r²SCAN": [20.6, 26.3, 28.7], "PBEsol": [21.5, 26.9, 28.9], "LDA": [20.5, 25.4, 28.1]}, "mean_optical_permittivity": {"r²SCAN+rVV10": 4.83, "r²SCAN": 4.81, "PBEsol": 5.26, "LDA": 5.27}, "e33_C_per_m2": {"r²SCAN+rVV10": -1.23, "r²SCAN": -1.13, "PBEsol": -1.17, "LDA": -1.22}, "e31_C_per_m2": {"r²SCAN+rVV10": -1.48, "r²SCAN": -1.85, "PBEsol": -1.38, "LDA": -0.75}, "e32_C_per_m2": {"r²SCAN+rVV10": -1.59, "r²SCAN": -1.6, "PBEsol": -1.52, "LDA": -1.4}, "e15_C_per_m2": {"r²SCAN+rVV10": -0.22, "r²SCAN": -0.3, "PBEsol": -0.23, "LDA": -0.1}, "e24_C_per_m2": {"r²SCAN+rVV10": 0.88, "r²SCAN": 0.87, "PBEsol": 0.91, "LDA": 0.99}, "d33f_pm_per_V": {"r²SCAN+rVV10": -3.11, "r²SCAN": -2.9, "PBEsol": -3.1, "LDA": -3.07}, "C11_C22_C33_GPa": {"r²SCAN+rVV10": [339, 392, 397], "r²SCAN": [316, 387, 395], "PBEsol": [330, 375, 380], "LDA": [363, 398, 399]}, "C23_C13_C12_GPa": {"r²SCAN+rVV10": [133, 104, 135], "r²SCAN": [131, 95, 123], "PBEsol": [129, 105, 133], "LDA": [140, 121, 153]}, "C44_C55_C66_GPa": {"r²SCAN+rVV10": [76, 69, 108], "r²SCAN": [75, 63, 102], "PBEsol": [70, 65, 103], "LDA": [73, 72, 111]}, "gap_eV": {"r²SCAN+rVV10": 4.01, "r²SCAN": 4.04, "PBEsol": 3.57, "LDA": 3.59, "HSE06": 5.14}, "lattice_constants_A": {"r²SCAN+rVV10": [5.243, 5.027, 5.06], "r²SCAN": [5.264, 5.038, 5.074], "PBEsol": [5.235, 5.023, 5.054], "LDA": [5.185, 4.986, 5.012]}, "what_explains_them_in_r²SCAN+rVV10": {"angles_deg": [90.2, 90.2, 90.0], "volume_per_cation_site_A3": 33.34, "density_g_per_cm3": 8.082, "by_element": {"Ga": {"coordination": 5.0, "bond_A": 1.965, "bader_charge_e": 2.01, "mean_born_charge_e": 3.49, "shift_against_O_pm_per_MV_per_cm": 0.95, "shift_against_O_pm_per_percent_of_strain": -1.45}, "Hf": {"coordination": 6.7, "bond_A": 2.128, "bader_charge_e": 2.73, "mean_born_charge_e": 5.21, "shift_against_O_pm_per_MV_per_cm": 0.97, "shift_against_O_pm_per_percent_of_strain": -0.84}, "Zr": {"coordination": 6.5, "bond_A": 2.136, "bader_charge_e": 2.69, "mean_born_charge_e": 5.29, "shift_against_O_pm_per_MV_per_cm": 1.01, "shift_against_O_pm_per_percent_of_strain": -0.96}, "O": {"coordination": 3.3, "bond_A": 2.122, "bader_charge_e": -1.35, "mean_born_charge_e": -2.61}}, "mean_stress_in_the_plane_GPa": 0.0, "anions'_mean_polar_shift_A": 0.247, "vacancies'_and_guest_anions'_sites": [{"what": "anion vacancy", "bonded_sites": ["Ga", "Zr", "Zr"], "nearest_dopant_A": 2.1}], "effective_polar_frequency_per_cm": 292, "ions'_part_of_the_permittivity_33": {"linear": 23.3, "between fields of ±1 MV/cm": 23.3}, "with_the_ions_clamped": {"e33_C_per_m2": 0.58, "C33_GPa": 443}, "ions'_part_of_e33_C_per_m2": {"linear": -1.81, "between strains of ±0.5%": -1.81}}}, "tetragonal (P4₂/nmc)": {"orientation": "It has its fourfold axis in the film's plane.", "mean_static_permittivity": {"r²SCAN+rVV10": 48.3, "r²SCAN": 42.9, "PBEsol": 41.7, "LDA": 40.0}, "static_permittivity_normal_to_the_film": {"r²SCAN+rVV10": 71.3, "r²SCAN": 60.9, "PBEsol": 50.9, "LDA": 49.4}, "static_permittivity's_principal_values": {"r²SCAN+rVV10": [18.7, 52.1, 74.1], "r²SCAN": [18.8, 47.9, 62.1], "PBEsol": [20.0, 50.1, 55.0], "LDA": [19.6, 48.4, 52.2]}, "mean_optical_permittivity": {"r²SCAN+rVV10": 4.83, "r²SCAN": 4.8, "PBEsol": 5.25, "LDA": 5.27}, "gap_eV": {"r²SCAN+rVV10": 4.62, "r²SCAN": 4.65, "PBEsol": 4.09, "LDA": 4.1, "HSE06": 5.76}, "lattice_constants_A": {"r²SCAN+rVV10": [5.243, 5.027, 5.064], "r²SCAN": [5.264, 5.038, 5.079], "PBEsol": [5.235, 5.023, 5.058], "LDA": [5.185, 4.986, 5.013]}, "share_of_Hf_and_Zr_with_eight_bonds_of_those_that_vacancies_allow": {"r²SCAN+rVV10": 0.61, "r²SCAN": 0.46, "PBEsol": 0.61, "LDA": 0.72}, "what_explains_them_in_r²SCAN+rVV10": {"angles_deg": [88.6, 89.0, 90.0], "volume_per_cation_site_A3": 33.36, "density_g_per_cm3": 8.079, "by_element": {"Ga": {"coordination": 4.1, "bond_A": 1.888, "bader_charge_e": 1.99, "mean_born_charge_e": 3.31, "shift_against_O_pm_per_MV_per_cm": 1.3}, "Hf": {"coordination": 6.2, "bond_A": 2.117, "bader_charge_e": 2.73, "mean_born_charge_e": 5.2, "shift_against_O_pm_per_MV_per_cm": 2.58}, "Zr": {"coordination": 6.4, "bond_A": 2.142, "bader_charge_e": 2.69, "mean_born_charge_e": 5.33, "shift_against_O_pm_per_MV_per_cm": 2.85}, "O": {"coordination": 3.1, "bond_A": 2.112, "bader_charge_e": -1.35, "mean_born_charge_e": -2.61}}, "mean_stress_in_the_plane_GPa": 0.6, "anions'_mean_tetragonal_shift_along_a_b_c_A": [0.31, 0.0, 0.03], "vacancies'_and_guest_anions'_sites": [{"what": "anion vacancy", "bonded_sites": ["Ga", "Hf", "Hf", "Hf"], "nearest_dopant_A": 2.4}], "effective_polar_frequency_per_cm": 195, "ions'_part_of_the_permittivity_33": {"linear": 66.4, "between fields of ±1 MV/cm": 59.3}}}, "monoclinic (P2₁/c)": {"orientation": "It has its long axis (when stress-free) along the film's normal and its twofold axis in the film's plane.", "mean_static_permittivity": {"r²SCAN+rVV10": 18.5, "r²SCAN": 18.8, "PBEsol": 19.4, "LDA": 18.5}, "static_permittivity_normal_to_the_film": {"r²SCAN+rVV10": 15.9, "r²SCAN": 16.1, "PBEsol": 16.5, "LDA": 15.7}, "static_permittivity's_principal_values": {"r²SCAN+rVV10": [15.5, 19.8, 20.3], "r²SCAN": [15.8, 19.9, 20.7], "PBEsol": [16.2, 20.7, 21.3], "LDA": [15.4, 19.8, 20.3]}, "mean_optical_permittivity": {"r²SCAN+rVV10": 4.7, "r²SCAN": 4.67, "PBEsol": 5.09, "LDA": 5.11}, "gap_eV": {"r²SCAN+rVV10": 4.29, "r²SCAN": 4.31, "PBEsol": 3.72, "LDA": 3.73, "HSE06": 5.42}, "lattice_constants_A": {"r²SCAN+rVV10": [5.243, 5.027, 5.261], "r²SCAN": [5.264, 5.038, 5.29], "PBEsol": [5.235, 5.023, 5.272], "LDA": [5.185, 4.986, 5.218]}, "what_explains_them_in_r²SCAN+rVV10": {"angles_deg": [98.5, 90.3, 90.0], "volume_per_cation_site_A3": 34.29, "density_g_per_cm3": 7.86, "by_element": {"Ga": {"coordination": 5.2, "bond_A": 1.993, "bader_charge_e": 1.99, "mean_born_charge_e": 3.5, "shift_against_O_pm_per_MV_per_cm": 0.86}, "Hf": {"coordination": 6.6, "bond_A": 2.124, "bader_charge_e": 2.72, "mean_born_charge_e": 5.13, "shift_against_O_pm_per_MV_per_cm": 0.42}, "Zr": {"coordination": 6.6, "bond_A": 2.132, "bader_charge_e": 2.68, "mean_born_charge_e": 5.22, "shift_against_O_pm_per_MV_per_cm": 0.45}, "O": {"coordination": 3.4, "bond_A": 2.12, "bader_charge_e": -1.35, "mean_born_charge_e": -2.58}}, "mean_stress_in_the_plane_GPa": -0.2, "vacancies'_and_guest_anions'_sites": [{"what": "anion vacancy", "bonded_sites": ["Ga", "Hf", "Zr"], "nearest_dopant_A": 2.1}], "effective_polar_frequency_per_cm": 343, "ions'_part_of_the_permittivity_33": {"linear": 11.4, "between fields of ±1 MV/cm": 11.4}}}}, "r²SCAN+rVV10_structure_of_the_polar_phase": {"cell_A": [[10.487, 0.0, 0.0], [0.0, 10.054, 0.0], [-0.036, -0.038, 10.12]], "fractional_positions": {"Ga": "0.0005 0.9951 0.9921; 0.7757 0.5050 0.7331", "Hf": "0.9849 0.9919 0.4990; 0.0165 0.7647 0.2428; 0.9867 0.4930 0.4981; 0.0064 0.2561 0.7516; 0.7343 0.7569 0.5012; 0.7373 0.2647 0.5102; 0.5155 0.7513 0.7492; 0.5176 0.7529 0.2489; 0.4768 0.4903 0.0040; 0.4853 0.4911 0.5044; 0.5103 0.2582 0.7499; 0.2692 0.9902 0.2513; 0.2362 0.7577 0.0016; 0.2330 0.7586 0.5004; 0.2294 0.2534 0.0007", "Zr": "0.0132 0.7600 0.7522; 0.9796 0.4923 0.9962; 0.0166 0.2542 0.2504; 0.7653 0.9908 0.7527; 0.7583 0.9875 0.2576; 0.7370 0.7507 0.9887; 0.7673 0.4913 0.2540; 0.7276 0.2739 0.9851; 0.4898 0.9894 0.0025; 0.4851 0.9911 0.5041; 0.5210 0.2576 0.2559; 0.2646 0.9902 0.7548; 0.2602 0.4926 0.7503; 0.2645 0.4895 0.2538; 0.2344 0.2573 0.5036", "O": "0.8634 0.8531 0.8671; 0.8847 0.8581 0.6193; 0.8638 0.8518 0.3694; 0.8948 0.9010 0.1159; 0.9310 0.5946 0.8203; 0.8191 0.5913 0.5665; 0.9369 0.5918 0.3179; 0.8185 0.5940 0.0787; 0.8497 0.3729 0.8619; 0.8888 0.3580 0.6202; 0.8670 0.3556 0.3738; 0.8798 0.3430 0.1165; 0.9164 0.1057 0.8599; 0.8237 0.0975 0.5843; 0.9280 0.0912 0.3237; 0.6139 0.8870 0.8732; 0.6347 0.8937 0.6250; 0.6160 0.8919 0.3747; 0.6441 0.8818 0.1244; 0.6812 0.6468 0.8158; 0.5663 0.6617 0.5681; 0.6829 0.6572 0.3238; 0.5653 0.6554 0.0700; 0.5942 0.3786 0.8877; 0.6395 0.3999 0.6389; 0.6181 0.3930 0.3831; 0.6313 0.3952 0.1289; 0.6743 0.1542 0.8234; 0.5691 0.1628 0.5736; 0.6865 0.1576 0.3345; 0.6066 0.1373 0.0885; 0.3660 0.8538 0.8770; 0.3838 0.8535 0.6267; 0.3660 0.8541 0.3755; 0.3928 0.8562 0.1256; 0.4297 0.5887 0.8232; 0.3175 0.5903 0.5694; 0.4347 0.5872 0.3215; 0.3125 0.5887 0.0745; 0.3524 0.3562 0.8756; 0.3844 0.3576 0.6265; 0.3686 0.3539 0.3782; 0.3849 0.3495 0.1260; 0.4304 0.0926 0.8288; 0.3204 0.0914 0.5764; 0.4365 0.0891 0.3229; 0.3258 0.0927 0.0746; 0.1130 0.8977 0.8827; 0.1344 0.8946 0.6263; 0.1143 0.8945 0.3763; 0.1493 0.8833 0.1321; 0.1813 0.6613 0.8236; 0.0696 0.6584 0.5725; 0.1809 0.6601 0.3207; 0.0617 0.6626 0.0669; 0.1048 0.3879 0.8746; 0.1323 0.3919 0.6257; 0.1174 0.3924 0.3758; 0.1324 0.3897 0.1241; 0.1754 0.1563 0.8231; 0.0673 0.1549 0.5778; 0.1829 0.1555 0.3260; 0.0677 0.1457 0.0777"}}, "notes_on_the_results": {"doubts": ["In every method the tetragonal cell has distorted with the cell's own period, and only 46 to 72% of the Hf and Zr that could have eight bonds keep them. That can halve its permittivity."]}, "run_times": ["one phase's search with PET-MAD, and its r²SCAN+rVV10 relaxations in our DFT code, 3 runs (95 atoms): 739 to 1,021 s each on 4 vCPUs (AMD EPYC).", "one phase's search with PET-MAD, and its r²SCAN+rVV10 relaxations in our DFT code, 3 runs (95 atoms): 730 to 1,269 s each on 8 vCPUs (AMD EPYC).", "one phase's r²SCAN+rVV10 relaxations in our DFT code as a clamped film, with starts and steps from PET-MAD, 3 runs (95 atoms): 177 to 598 s each on 8 vCPUs (AMD EPYC).", "r²SCAN+rVV10 relaxations and responses to fields and strains, for 3 phases, in our DFT code (95 atoms): 4,427 s on 16 vCPUs (AMD EPYC).", "the phases relaxed again in r²SCAN, in our DFT code, with steps from PET-MAD (95 atoms): 295 s on 8 vCPUs (AMD EPYC).", "r²SCAN relaxations and responses to fields and strains, for 3 phases, in our DFT code (95 atoms): 2,191 s on 16 vCPUs (AMD EPYC).", "the phases relaxed again in PBEsol, in our DFT code, with steps from PET-MAD (95 atoms): 204 s on 8 vCPUs (AMD EPYC).", "PBEsol relaxations and responses to fields and strains, for 3 phases, in our DFT code (95 atoms): 1,502 s on 16 vCPUs (AMD EPYC).", "the phases relaxed again in LDA, in our DFT code, with steps from PET-MAD (95 atoms): 152 s on 8 vCPUs (AMD EPYC).", "LDA relaxations and responses to fields and strains, for 3 phases, in our DFT code (95 atoms): 839 s on 16 vCPUs (AMD EPYC).", "HSE06 single points in our DFT code, with a search for lower electronic states (95 atoms): 51 s on one H200."]}